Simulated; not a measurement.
{"fragment": "CH3C(C)CCH2", "formula": "C5H5", "face": "Ru(0001)", "about": "Part of a network of reactions for the thermal atomic layer deposition of Ru on itself. The slab was cut from the crystal at rev-vdW-DF2's lattice (a = 2.711, c = 4.276 Å), and is 6.4 Å thick, with its lowest 50% of atoms held. In rev-vdW-DF2's tests of this slab with Cl, CO and an adatom, a finer k-mesh than the energies' moved an energy of adsorption by up to 0.01 eV (0.5%), a wider cell (where the site was the same) by 0.01 eV (0.6%), and more held layers by 0.07 eV (3.3%), where the percentages are of those energies' mean size.", "method": "Plane-wave PAW DFT. rev-vdW-DF2 made the structures and vibrations, from starts that learned potentials proposed, and r²SCAN+rVV10, optB88-vdW and RPBE are single points on those structures. optB88-vdW is close kin to rev-vdW-DF2, so their agreement shows little, and RPBE has no dispersion, so it binds large fragments too weakly. A star marks what is adsorbed. Each fragment is alone in its cell on a clean face, where a film that grows is crowded and rough. Energies are electronic, with no zero-point energy unless they say so. The slab is Ru64, with its lowest 32 atoms held, in a cell of 1.02 nm² by 25 Å, with a dipole correction. Its k-mesh is 2×2 shifted for structures and 3×3 shifted for energies, which are extrapolated from a Gaussian smearing of 0.2 eV. Each energy had a search for lower electronic states. rev-vdW-DF2's also tested for a magnet, and the other methods have spin only where it found one. Free molecules and solids were relaxed in rev-vdW-DF2 too, in cells and meshes of their own, and each method has one cutoff for them and the slab. Atoms count as bonded within 1.22 times the sum of their covalent radii plus 0.1 Å, and hollows of different stacking aren't told apart. Wavenumbers are with the slab held still, so by the reduced mass the stretch of a bond to one of its atoms is too low, by up to about half where that atom is much the lighter.", "search": "The learned potential PET-MAD relaxed 64 starts, which were made by docking it at random sites. It then tried 32 changes to the lowest. Another learned potential relaxed 96 more starts. DFT relaxed 2 of the proposed structures.", "known_errors": ["Against 9 binding energies of H, O and small molecules on Ru, Rh and Ir, derived from measurements, the mean absolute error was 0.33 eV (29% of the mean size) in rev-vdW-DF2, 0.49 (43%) in r²SCAN+rVV10, 0.33 (29%) in optB88-vdW and 0.29 (25%) in RPBE. In rev-vdW-DF2, all of them were too strong. RPBE's error is mostly that of NH₃ and two alkanes, which it binds too weakly or not at all. In rev-vdW-DF2, 7 differences between them of over 0.2 eV (0.61 on average) were 25% off, and 100% had the right sign. So rev-vdW-DF2 missed our pass mark (0.2 eV and 25%, with differences under 50% off and 85% right in sign). Trends between faces are barely tested. No measured case had a halogen, a precursor or a large ligand, or was on Mo or a compound.", "A random 75 early fragments were searched again, about three times as hard and from another seed. In rev-vdW-DF2 that found a state over 0.1 eV lower (3% of a mean formation energy) in 6 of them, by at most 0.8 eV. The larger ones among them had had about 50 to 65 starts on PET-MAD, where later ones have 112."], "first_starts_that_became_something_else_on_PET-MAD": {"[CH3][C]1[C]2[CH2][C]12*": 1}, "formation_energy_eV": {"reaction": "5 CH4(g) → CH3C(C)CCH2* + 7.5 H2(g)", "rev-vdW-DF2": 3.71, "r²SCAN+rVV10": 4.15, "optB88-vdW": 3.84, "RPBE": 5.52, "range": "1.81 eV, 42% of their mean size (0.44 eV without RPBE)", "signs": "agree"}, "in_rev-vdW-DF2": {"bonded": "C to 3 Ru; C to 1 Ru (×2); C to 2 Ru", "bonds_to_the_slab_Å": {"C1–Ru(s)": [1.99, 2.03, 2.07], "C2–Ru(s)": [2.2], "C7–Ru(s)": [2.08, 2.28], "C8–Ru(s)": [2.18]}, "own_bonds_Å": {"C1–C2": 1.45, "C2–C3": 1.5, "C2–C7": 1.45, "C7–C8": 1.46}, "bader_charge_e": -0.85, "bader_charges_e": {"C1": -0.51, "C2": -0.06, "C3": 0.03, "C7": -0.27, "C8": -0.16}, "work_function_eV": {"clean": 5.3, "with_it": 4.78}, "d_band_centre_of_the_bonded_atoms_when_clean_eV": -1.46, "largest_move_of_a_slab_atom_Å": 0.13, "wavenumbers_cm-1": "110 134 153 211 289 322 366 419 462 522 581 602 608 799 900 948 996 1017 1088 1223 1271 1346 1391 1421 1427 2932 2944 2994 3008 3023", "poses_and_their_eV_above_it_on_the_structures_mesh": [["C to 3 Ru; C to 1 Ru (×2); C to 2 Ru", 0.0], ["C to 3 Ru; C to 1 Ru; C to 2 Ru (×2); H to 1 Ru", 0.21]], "structure_Å": "C1 0.00 0.00 1.24; C2 -0.26 1.13 2.11; C3 0.61 1.44 3.30; H4 0.08 1.16 4.22; H5 0.85 2.51 3.36; H6 1.54 0.87 3.24; C7 -1.38 1.97 1.69; C8 -1.57 3.35 2.15; H9 -2.59 3.61 2.47; H10 -0.81 3.79 2.80; Ru(s) -1.37 -0.83 0.06; Ru(s) 0.11 1.65 0.00; Ru(s) 1.48 -0.78 0.11; Ru(s) -2.62 1.56 0.07; Ru(s) -1.29 3.95 0.07"}, "run_times": ["a search for a fragment's poses with the learned potential PET-MAD (74 atoms): 211 s on 16 vCPUs (AMD EPYC).", "relaxations with a learned potential, and not DFT (74 atoms): 11 s on one shared H100.", "rev-vdW-DF2 relaxation of a slab, 3 runs (64 to 74 atoms): 29 to 90 s each on 16 vCPUs (AMD EPYC).", "rev-vdW-DF2 single point on a slab, with a search for lower electronic states, 3 runs (64 to 74 atoms): 18 to 319 s each on 16 vCPUs (AMD EPYC).", "r²SCAN+rVV10 single point on a slab, with a search for lower electronic states, 2 runs (64 to 74 atoms): 115 to 138 s each on 16 vCPUs (AMD EPYC).", "optB88-vdW single point on a slab, with a search for lower electronic states, 2 runs (64 to 74 atoms): 35 to 50 s each on 16 vCPUs (AMD EPYC).", "RPBE single point on a slab, with a search for lower electronic states, 2 runs (64 to 74 atoms): 31 to 44 s each on 16 vCPUs (AMD EPYC).", "rev-vdW-DF2 force constants of an adsorbate by finite differences in the DFT code, 2 runs (74 atoms): 377 to 489 s each on 16 vCPUs (AMD EPYC)."]}